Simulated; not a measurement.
{"formula": "SrBi2O6", "space_group": "P-31m", "property": "the gap in a hybrid that is tuned to an exact condition in this crystal", "method": {"name": "an optimally tuned hybrid, starting from the crystal as relaxed in r²SCAN", "program": "Our DFT code; Quantum ESPRESSO 7.5 and the patched development version 8.0dev_s227 for the tuning; Wannier90 4.0.3", "run_in": "an optimally tuned hybrid with spin–orbit coupling", "in_general": "It is a PBE-based variant of Wing et al.'s hybrid (arXiv:2012.03278). Exact exchange has a share 1/ε∞ at long range. At short range it is tuned until removing an electron from a valence Wannier function costs its level's depth. Elements beyond Ni bring spin–orbit coupling. On 16 simple solids' measured cells, ours missed measured gaps by 0.13 eV on average, 0.4 at worst, allowing for omitted zero-point motion. Quantum ESPRESSO gives the energies, Wannier90 the function, pydefect the images' term and our DFT code the bands. Our own scripts find the share and the function's level and spread, and take spin–orbit coupling and off-mesh edges from a simpler hybrid.", "caveats": ["With r²SCAN's permittivity in place of a hybrid's, this version's gaps lay 0.1 eV under the published method's on average in 16 solids, and 0.3 eV under at most."]}, "notes": ["The crystal as relaxed in r²SCAN was calculated, with no atom moved, in a hybrid based on PBE whose share of exact exchange changes smoothly with the distance between electrons, from one value to another, and is half-way at 1.3 Å. That distance, set by a range parameter of 0.2 per bohr, is held fixed. Quantum ESPRESSO and Wannier90 tuned the share, and our DFT code gave the bands.", "The share at short range was tuned on a Wannier function of the topmost isolated valence bands (16 per formula unit), the one whose mean level was highest in a first trial. Its centre is at O, and its spread is 0.96 Å².", "None of the solids behind this hybrid's stated error has an element beyond Ba, so its error here may be larger."], "structure": {"cell": {"a": 5.571, "c": 5.369}, "sites": [["Sr", "1a", 0, 0, 0], ["Bi", "2d", "1/3", "2/3", 0.5], ["O", "6k", 0.3706, 0, 0.2831]], "relaxed_in": "r²SCAN", "starting_structure": "a measured one from the Crystallography Open Database"}, "values": {"band_gap_by_the_optimally_tuned_hybrid_in_eV": 3.3, "excess_of_the_least_direct_gap_over_the_band_gap_by_the_optimally_tuned_hybrid_in_eV": 0.15, "tuned_share_of_exact_exchange_at_short_range_in_%": 19.8, "spread_of_the_Wannier_function_that_it's_tuned_on_in_Å²": 0.96}, "notes_on_the_results": {"notes": ["At long range the share is 24.7%, the inverse of the electronic permittivity, which by perturbation theory in r²SCAN is 4.05, the mean of the principal values 3.22, 4.46 and 4.46.", "In exact theory, taking an electron out of the highest filled level costs just that level's depth. A solid's bands are too spread out to show whether a hybrid obeys this, so it is asked of the function. In a cell of 54 atoms, with 0.54 eV added for the hole's periodic images, taking the electron out cost 0.04 eV more than the depth at a share of 19%, and 0.49 eV less than the depth at a share of 30%. A straight line through those gives the tuned share, 19.8%. An error of a tenth in the images' term would move that by 1.1 points.", "Band gap in the tuned hybrid, with spin–orbit coupling: 3.30 eV, indirect, from a point near k = (0.33, 0.33, 0.24) to Γ. The least direct gap is 3.45 eV, at Γ. Without the coupling the band gap is 3.26 eV. Here k is in the reciprocal axes of the conventional cell."]}, "run_times": {"this_calculation": ["Our DFT code, r²SCAN DFPT permittivity and Born charges with their ground state (9 atoms, 5×5×5 k-mesh, 5×5×5 k-mesh for the density and further k-points of its own for the field's response): 9 s on 16 vCPUs (AMD EPYC).", "pydefect, image-charge correction: 1 s on 4 vCPUs (AMD EPYC).", "Our DFT code, PBE-based global hybrid single point with band energies (9 atoms, 80 k-points, bands at 3 k-points): 23 s on 16 vCPUs (AMD EPYC).", "Our DFT code, range-separated hybrid single point (9 atoms, 80 k-points): 11 s on 16 vCPUs (AMD EPYC).", "Our DFT code, r²SCAN+SOC single point with band energies (9 atoms, 4×4×4 k-mesh, with a search for the band edges over many further k-points): 6 s on 16 vCPUs (AMD EPYC).", "Our DFT code, PBE-based global hybrid+SOC single point with band energies (9 atoms, 80 k-points, bands at 2 k-points): 2.4 min on 16 vCPUs (AMD EPYC)."]}}